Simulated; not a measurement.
{"formula": "ErCrTeO6", "space_group": "P-31c", "property": "phonon spectrum", "method": {"name": "harmonic phonons by finite displacements in r²SCAN+U", "program": "Our DFT code for the forces and phonopy 4.13 for the interpolation, with our own scripts for the force constants and sums", "known_error": "In our tests of r²SCAN on magnetic insulators, mostly with a U, the highest optical frequency at Γ, without any longitudinal shift, was typically 1% from the measured one and at worst 35% (17 crystals), and the entropy, which lacks the spins' part, up to 22% too low (4)."}, "notes": ["The force constants are from frozen waves at 6 distinct wavevectors, on a superlattice that is at least 10 Å across.", "Its magnetic state has less symmetry than its space group, as has any distortion that comes with it, which can split modes, and where it makes two kinds of one named point, the softer is listed.", "The LO–TO splitting is from Born charges and ε∞ found by perturbation theory in our DFT code with PBEsol+U, on the crystal as relaxed in PBEsol+U, with a U of 2.8 eV on Cr, so the longitudinal modes and the highest frequency are less sure than the rest.", "The sums over the modes are given whether or not the crystal survives to each temperature, and leave out anharmonicity, thermal expansion and the spins' part.", "The sums also lack the part of the 4f electrons that are held in the core.", "An instability between the calculated wavevectors could be missed, as could a weak one to a uniform strain.", "The Debye temperature is that of a Debye spectrum with the same mean frequency, and can lie far from the usual one, which rests on the sound waves.", "The dispersion's lines are in the reciprocal axes of the conventional cell, and run from Γ up to the wave that doubles the primitive cell. A point with * is interpolated, which is least sure for the lowest branches, and can make a real mode imaginary. At ζ = 0 the longitudinal modes have their shift for that direction. The moments make some equivalent directions unlike. Each line is only one of those, and its indices don't say which.", "Our tests of these vibrations against measurement had no crystal with a partly filled 4f shell in the core.", "The values leave out spin–orbit coupling.", "The remaining notes are on the crystal's structure and ground state.", "Er is calculated as trivalent, with its 4f electrons held in the core, so their moment and levels are left out. Its PAW file is pslibrary's, regenerated with an added f projector that was set by agreement with VASP.", "In our tests on oxides, the gap in r²SCAN with a U missed measured ones by 0.5 eV on average, and was about as often too wide as too narrow.", "The ground state's values with spin–orbit coupling are our DFT code's without it, plus the changes that VASP finds in r²SCAN+U, since our DFT code can't add it with our PAW files that hold 4f electrons in the core.", "r²SCAN+U can choose the wrong magnetic order, or give one to a crystal that really has none."], "caution": "The crystal's structure or ground state is in some doubt; see the notes after the results.", "values": {"has_imaginary_modes": false, "highest_frequency_cm-1": 749, "optical_frequencies_at_gamma_cm-1": [109, 109, 114, 114, 147, 147, 147, 150, 174, 213, 217, 229, 229, 271, 272, 292, 332, 336, 337, 355, 356, 357, 378, 378, 386, 386, 391, 475, 476, 491, 491, 503, 504, 513, 513, 527, 546, 587, 587, 587, 593, 612, 612, 612, 667, 667, 682, 682, 715, 723, 748], "frequencies_at_zone_boundary_cm-1": {"M": [59, 90, 106, 109, 117, 119, 120, 125, 152, 153, 176, 188, 205, 214, 259, 260, 270, 272, 304, 305, 316, 317, 319, 333, 336, 339, 384, 390, 397, 407, 490, 495, 499, 499, 507, 513, 520, 526, 529, 535, 599, 606, 622, 625, 627, 628, 646, 646, 665, 666, 708, 711, 725, 732], "A": [63, 63, 63, 63, 92, 92, 138, 138, 138, 138, 190, 190, 220, 220, 249, 249, 249, 249, 309, 309, 347, 347, 347, 347, 380, 380, 382, 382, 383, 383, 481, 481, 482, 482, 510, 510, 510, 510, 550, 550, 590, 590, 599, 599, 599, 599, 676, 676, 676, 676, 719, 719, 746, 746], "L": [89, 89, 101, 101, 115, 115, 119, 119, 155, 155, 180, 180, 209, 209, 254, 254, 280, 280, 309, 309, 311, 311, 326, 326, 337, 337, 387, 387, 402, 402, 494, 494, 499, 499, 510, 510, 524, 524, 532, 532, 605, 605, 618, 618, 631, 631, 637, 637, 673, 673, 709, 709, 728, 728]}, "dispersion_cm-1": {"(ζ, 0, 0)": {"ζ = 0": [0, 0, 0, 109, 109, 114, 114, 147, 147, 150, 168, 174, 213, 217, 229, 230, 271, 271, 292, 332, 337, 355, 355, 356, 357, 378, 378, 386, 387, 391, 476, 491, 491, 496, 504, 513, 513, 527, 546, 566, 587, 587, 593, 612, 612, 612, 627, 667, 682, 682, 715, 723, 723, 748], "ζ = 1/4*": [59, 73, 84, 108, 111, 119, 125, 136, 143, 155, 166, 183, 198, 205, 241, 245, 267, 271, 297, 322, 331, 338, 344, 348, 349, 357, 382, 388, 390, 397, 484, 494, 494, 499, 505, 510, 520, 524, 537, 550, 599, 603, 610, 613, 614, 619, 634, 658, 675, 677, 712, 715, 729, 734], "ζ = 1/2": [59, 90, 106, 109, 117, 119, 120, 125, 152, 153, 176, 188, 205, 214, 259, 260, 270, 272, 304, 305, 316, 317, 319, 333, 336, 339, 384, 390, 397, 407, 490, 495, 499, 499, 507, 513, 520, 526, 529, 535, 599, 606, 622, 625, 627, 628, 646, 646, 665, 666, 708, 711, 725, 732]}, "(ζ, ζ, 0)": {"ζ = 0": [0, 0, 0, 109, 109, 114, 114, 147, 147, 150, 168, 174, 213, 217, 229, 230, 271, 271, 292, 332, 337, 355, 355, 356, 357, 378, 378, 386, 387, 391, 476, 491, 491, 496, 504, 513, 513, 527, 546, 566, 587, 587, 593, 612, 612, 612, 627, 667, 682, 682, 715, 723, 723, 748], "ζ = 1/3*": [92, 92, 105, 105, 115, 127, 136, 136, 152, 160, 163, 163, 224, 224, 232, 243, 278, 278, 291, 291, 323, 323, 343, 346, 346, 354, 362, 362, 398, 407, 490, 493, 493, 493, 515, 515, 516, 524, 533, 533, 614, 620, 620, 622, 623, 628, 633, 633, 672, 672, 710, 710, 725, 728], "ζ = 1/2": [59, 90, 106, 109, 117, 119, 120, 125, 152, 153, 176, 188, 205, 214, 259, 260, 270, 272, 304, 305, 316, 317, 319, 333, 336, 339, 384, 390, 397, 407, 490, 495, 499, 499, 507, 513, 520, 526, 529, 535, 599, 606, 622, 625, 627, 628, 646, 646, 665, 666, 708, 711, 725, 732]}, "(0, 0, ζ)": {"ζ = 0": [0, 0, 0, 109, 109, 114, 114, 147, 147, 150, 174, 187, 213, 223, 229, 229, 271, 271, 302, 332, 336, 337, 355, 356, 357, 378, 378, 386, 387, 391, 475, 476, 491, 491, 503, 504, 513, 513, 546, 553, 587, 587, 587, 593, 612, 612, 667, 667, 682, 682, 715, 723, 733, 748], "ζ = 1/4*": [32, 32, 48, 89, 89, 128, 128, 129, 145, 145, 184, 189, 215, 222, 235, 235, 264, 265, 303, 322, 340, 340, 353, 353, 367, 379, 380, 385, 385, 389, 477, 477, 487, 487, 506, 507, 512, 512, 547, 552, 588, 590, 590, 592, 608, 608, 670, 670, 681, 681, 716, 721, 739, 749], "ζ = 1/2": [63, 63, 63, 63, 92, 92, 138, 138, 138, 138, 190, 190, 220, 220, 249, 249, 249, 249, 309, 309, 347, 347, 347, 347, 380, 380, 382, 382, 383, 383, 481, 481, 482, 482, 510, 510, 510, 510, 550, 550, 590, 590, 599, 599, 599, 599, 676, 676, 676, 676, 719, 719, 746, 746]}}, "density_of_states": {"bin_width_cm-1": 40, "percent_of_modes": [0, 2, 8, 8, 5, 4, 6, 5, 9, 7, 1, 0, 12, 6, 1, 11, 6, 4, 3]}, "mean_frequency_cm-1": 397, "mean_frequency_by_element_cm-1": {"Er": 125, "Cr": 334, "Te": 264, "O": 476}, "debye_temperature_of_the_mean_frequency_K": 762, "widest_gap_cm-1": 64, "branch_groups": [{"branches": 30, "range_cm-1": [0, 411], "kinetic_energy_percent": {"O": 48, "Er": 20, "Te": 17, "Cr": 15}}, {"branches": 10, "range_cm-1": [475, 566], "kinetic_energy_percent": {"O": 87, "Cr": 11}}, {"branches": 10, "range_cm-1": [587, 682], "kinetic_energy_percent": {"O": 93}}, {"branches": 4, "range_cm-1": [699, 749], "kinetic_energy_percent": {"O": 94}}], "zero_point_energy_meV_per_atom": 73.9, "vibrational_free_energy_meV_per_atom": {"50 K": 74, "100 K": 72, "200 K": 65, "298 K": 51, "600 K": -28, "1000 K": -186}, "vibrational_entropy_J_per_K_mol_atoms": {"50 K": 1.0, "100 K": 4.0, "200 K": 10.8, "298 K": 17.2, "600 K": 31.7, "1000 K": 43.7}, "isochoric_heat_capacity_J_per_K_mol_atoms": {"50 K": 2.4, "100 K": 6.5, "200 K": 13.7, "298 K": 18.1, "600 K": 22.8, "1000 K": 24.1}, "isochoric_specific_heat_at_298_K_J_per_g_K": 0.367, "mean_on_site_force_constant_N_per_m": {"Er": 191, "Cr": 404, "Te": 755, "O": 241}, "rms_displacement_along_one_axis_at_298_K_Å": {"Er": 0.064, "Cr": 0.058, "Te": 0.052, "O": 0.074}, "rms_displacement_along_one_axis_at_0_K_Å": {"Er": 0.03, "Cr": 0.036, "Te": 0.027, "O": 0.053}, "rms_displacement_by_axis_at_298_K_Å": {"Er": {"c": 0.058, "perpendicular to c": 0.067}, "Cr": {"c": 0.066, "perpendicular to c": 0.053}, "Te": {"c": 0.058, "perpendicular to c": 0.05}, "O": {"c": 0.077, "perpendicular to c": 0.072}}}, "structure": {"cell": {"a": 5.108, "c": 9.597}, "sites": [["Er", "2b", 0, 0, 0], ["Cr", "2c", "1/3", "2/3", 0.25], ["Te", "2d", "2/3", "1/3", 0.25], ["O", "12i", 0.009, 0.3633, 0.639]], "relaxed_in": "r²SCAN+U (U = 1 eV on Cr)", "starting_structure": "a calculated one from the Materials Project"}, "ground_state": {"method": "r²SCAN+U", "program": "our DFT code", "energy_above_hull_meV_per_atom": 0, "magnetic_order_without_4f_moments": "antiferromagnetic"}, "notes_on_the_results": {"notes": ["The optical frequencies at Γ are without the shift of the longitudinal modes, which takes none above the highest.", "The zone's boundary is listed only where a wave doubles the cell. The softest mode there has 66% of its kinetic energy on Er and 19% on Te, and moves the atoms mostly perpendicular to c. Er moves furthest.", "The forces are those of its calculated antiferromagnetic order at 0 K.", "The remaining notes are on the crystal's structure and ground state.", "Learned potentials relaxed some other structures of this formula and put them higher, and DFT didn't calculate them, so one may still be lower."]}, "run_times": {"this_property": ["Our DFT code, r²SCAN+U single point, 134 runs (spin-polarised): from 28 s (36 atoms, 32 k-points) to 1.8 min (72 atoms, 16 k-points) on 16 vCPUs, summing to 2.4 h.", "Our DFT code, PBEsol+U single point (36 atoms, 24 k-points, spin-polarised): 61 s on 4 vCPUs (AMD EPYC).", "Our DFT code, PBEsol+U single point (36 atoms, 90 k-points, spin-polarised): 44 s on 16 vCPUs (AMD EPYC).", "Our DFT code, PBEsol+U relaxation (36 atoms, 24 k-points, spin-polarised, 5 steps): 69 s on 16 vCPUs (AMD EPYC).", "Our DFT code, PBEsol+U single point with band energies, 3 runs (36 atoms, 90 k-points, spin-polarised): from 35 s (bands at 10 k-points) to 63 s (bands at 47 k-points) on 16 vCPUs (AMD EPYC), summing to 2.4 min.", "Our DFT code, PBEsol+U DFPT permittivity and Born charges with their ground state (36 atoms, 45 k-points, 96-point k-mesh for the field's response in a reduced basis, spin-polarised): 11 min on 16 vCPUs (AMD EPYC).", "phonopy, phonon spectrum and thermal properties from given force constants (18 atoms): 10 s on 4 vCPUs (AMD EPYC).", "phonopy, phonon density of states from given force constants (18 atoms): 4 s on 4 vCPUs (AMD EPYC).", "phonopy, phonon dispersion from given force constants (18 atoms): 2 s on 4 vCPUs (AMD EPYC).", "Together these used 42 vCPU-hours."]}}